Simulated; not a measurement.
{"formula": "Ba2IrZn2", "space_group": "C2/m", "property": "orbital make-up of the electronic states", "method": {"name": "r²SCAN, with Löwdin's projections of the states", "program": "our DFT code", "known_error": "In our tests on 61 crystals, our DFT code and VASP agreed within 0.05 eV on a centre and 1 point on a share nine times in ten, but another choice of orbitals often changes a share by 10 to 60% of itself, and typically moves a centre by 0.1 eV, or by 0.3 for an early metal's d and 0.7 for a metal's p."}, "notes": ["Our DFT code projects the states on free atoms' orbitals, made orthogonal by Löwdin's method, and our own script averages over energy, so counts and shares are approximate.", "A shell's centre is the mean energy of the middle 80% of its filled states, over all its element's atoms, and its marks are the means around their 10% and 90% points. Its count includes its share of the bonds, so a formally empty shell has one too.", "In our tests against measurement (in arXiv:1505.05245 and arXiv:2007.11150), r²SCAN put the d states of Zn and Cd 1.6 to 3.2 eV too high.", "Energies are from the Fermi level, and states are counted down to −12 eV, or −17 for Ba 5p and Zn 3d. A shell may have gaps between its marks, so its centre is a mean and needn't be a level. Weight in a distant band can pull a mark far out, and the centre too.", "Densities of states are of both spins, and are converged to about 5%, except beside narrow peaks and in dips. Those at the Fermi level are averaged over about 0.1 eV, so beside a steep edge they take in its tail.", "The rest of the states lies in shells that aren't named, such as most elements' outer s, or in no orbital, as between the atoms. Most metals' empty p shells aren't projected on, so their neighbours' counts and shares take in part of that weight.", "The empty d shell of Ba is projected on for the shares, and not for the counts.", "The d shell of Ba is wide enough to take in part of the neighbours' states, so its weight at the Fermi level can be too high.", "These states are calculated without spin–orbit coupling, which would split Ba 5p and Ir 5d."], "structure": {"cell": {"a": 12.259, "b": 4.289, "c": 12.332, "beta": 114}, "sites": [["Ba", "4i", 0.0889, 0, 0.383], ["Ba", "4i", 0.2974, 0, 0.8743], ["Ir", "4i", 0.4298, 0, 0.189], ["Zn", "4i", 0.034, 0, 0.903], ["Zn", "4i", 0.3683, 0, 0.3556]], "relaxed_in": "r²SCAN", "starting_structure": "a calculated one from the Alexandria database"}, "values": {"filled_shells": {"Ba 5p": {"electrons_per_atom": 6.0, "centre_eV": -13.91, "lower_mark_eV": -14.2, "upper_mark_eV": -13.6}, "Ir 5d": {"electrons_per_atom": 8.8, "centre_eV": -1.93, "lower_mark_eV": -3.1, "upper_mark_eV": -1.3}, "Zn 3d": {"electrons_per_atom": 10.0, "centre_eV": -7.32, "lower_mark_eV": -7.4, "upper_mark_eV": -7.2}}, "states_at_the_fermi_level_per_eV_per_atom": 0.52, "mean_states_per_eV_per_atom_in_ranges_from_the_fermi_level": {"−1.5 to 0 eV": 0.46, "−0.3 to 0 eV": 0.48, "0 to 0.3 eV": 0.59, "0 to 1.5 eV": 0.83}, "shares_at_the_fermi_level_percent": {"Ba 5d": 51, "Ir 5d": 13, "Zn 3d": 1, "the rest": 35}, "states_at_the_fermi_level_per_eV_per_atom_of_its_element": {"Ba 5d": 0.66, "Ir 5d": 0.35, "Zn 3d": 0.007}}, "ground_state": {"method": "r²SCAN", "program": "our DFT code", "energy_above_hull_meV_per_atom": 61, "magnetic_order": "none"}, "notes_on_the_results": {"notes": ["Within 1.5 eV of the Fermi level the density of states, per eV and atom and averaged over about 0.1 eV, is highest (1.06) at +1.05 eV. Within 1.5 eV of the Fermi level it is lowest (0.21) at −0.85 eV."]}, "run_times": {"this_property": ["Our DFT code, r²SCAN single point with density of states, 2 runs (10 atoms, 9×9×9 k-mesh, 17×17×17 k-mesh for the density of states): 2.0 to 3.0 min each on 16 vCPUs (AMD EPYC).", "Of these, the runs added for the analysis of the shells (methods run: r²SCAN) used 31 vCPU-minutes.", "Of these, the runs added for the analysis of the Fermi level (methods run: r²SCAN) used 49 vCPU-minutes.", "A calculation may also rest on runs that weren't added for it."]}}